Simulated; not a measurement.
{"formula": "In2AlSbSe6", "space_group": "C2/c", "property": "relaxed structure and formation energy", "method": {"name": "r²SCAN+rVV10", "program": "dft", "known_error": "On layered crystals in our tests, it missed measured formation enthalpies by 0.08 eV per atom and volumes by 1.9% on average. Its competing phases and elements may have used any of our builds. Put on one zero, their energies agreed within 0.13 meV per atom in nine of ten, but about one magnetic run in fifty ended in another state."}, "notes": ["A learned potential took the relaxation's first steps, and DFT finished it. No distortion of lower symmetry was looked for, except any that an order of spins or orbitals brings, so the crystal may be unstable against one.", "The values with spin–orbit coupling rest on a further run, with no atom moved. All the others leave it out.", "The hull is built from a list of measured and predicted phases of these elements, in the same method. Most of those were relaxed by a learned potential and then loosely by DFT, which in a few left the potential's cell as it was.", "A label such as Se1 counts that element's sites, in the structure's order.", "The formation energy is relative to fcc In, fcc Al, rhombohedral Sb and trigonal Se.", "Our list of phases has no other structure of this formula, so none was compared.", "The gap in r²SCAN+rVV10 is typically 20 to 30% too narrow, by our tests."], "structure": {"cell": {"a": 13.635, "b": 13.638, "c": 7.007, "beta": 112.85}, "sites": [["In", "8f", 0.0867, 0.0935, 0.1236], ["Al", "4e", 0, 0.6721, 0.25], ["Sb", "4e", 0, 0.4201, 0.25], ["Se", "8f", 0.1235, 0.4399, 0.6858], ["Se", "8f", 0.1279, 0.0813, 0.5261], ["Se", "8f", 0.1307, 0.2669, 0.0631]], "relaxed_in": "r²SCAN+rVV10", "before_relaxation": {"source": "a calculated one from the Alexandria database", "space_group": "C2/c", "cell": {"a": 15.071, "b": 13.951, "c": 7.108, "beta": 111.49}, "sites": [["In", "8f", 0.0717, 0.0962, 0.1066], ["Al", "4e", 0, 0.6696, 0.25], ["Sb", "4e", 0, 0.4233, 0.25], ["Se", "8f", 0.1116, 0.4415, 0.6812], ["Se", "8f", 0.1197, 0.0745, 0.5094], ["Se", "8f", 0.12, 0.2645, 0.0445]]}}, "values": {"formation_energy_eV_per_atom": -0.584, "energy_above_hull_meV_per_atom": 85, "cohesive_energy_eV_per_atom": 3.39, "band_gap_eV": 1.44, "gap_is_direct": false, "least_direct_gap_eV": 1.5, "density_g_per_cm3": 4.71, "volume_Å3_per_atom": 30.02, "magnetic_order": "none", "formation_energy_with_spin_orbit_eV_per_atom": -0.581, "band_gap_with_spin_orbit_eV": 1.41, "least_direct_gap_with_spin_orbit_eV": 1.46, "dimensions_of_bonding": 2, "is_polar": false, "nearest_neighbours_Å": {"Al–Se": 2.38, "In–Se": 2.52, "Sb–Se": 2.7}, "neighbours": {"In": "4 Se at 2.52 to 2.70 Å [InSe₄, with angles of 99 to 137°]", "Al": "4 Se (2 at 2.38 and 2 at 2.44 Å) [AlSe₄, with angles of 94, 103, 112 and 139°]", "Sb": "6 Se (2 at 2.70, 2 at 2.87 and 2 at 3.33 Å)", "Se1": "1 Al at 2.44 Å and 2 Sb at 2.70 and 2.87 Å", "Se2": "3 In (1 at 2.60, 1 at 2.66 and 1 at 2.70 Å)", "Se3": "1 Al at 2.38 Å, 1 In at 2.52 Å (Al–Se–In 110°) and 1 Sb at 3.33 Å"}, "shortest_distances_of_other_pairs_Å": {"Al–Sb": 3.44, "In–In": 3.45}, "lowest_mixture_of_other_formulas": [{"formula": "InAlSe3", "space_group": "P6_1", "share_of_atoms": 0.5, "formation_energy_eV_per_atom": -0.847, "structure_is_from": "the Materials Project"}, {"formula": "InSbSe3", "space_group": "Pnma", "share_of_atoms": 0.5, "formation_energy_eV_per_atom": -0.492, "structure_is_from": "the Materials Project"}], "energy_above_that_mixture_meV_per_atom": 85}, "notes_on_the_results": {"notes": ["Through its 4 Se, In shares edges with 2 In, and corners with 2 In (In–Se–In 111°), 1 Al and 1 Sb. Through its 4 Se, Al shares edges with 3 Sb, and corners with 2 In. Through its 6 Se, Sb shares edges with 3 Al and 2 Sb, and corners with 2 In.", "The strongest bonds, judged by their lengths, form layers, and the shortest contact between those is In–Se at 3.68 Å.", "No moments survive from a start with parallel spins.", "The band gap is indirect, from a point near k = (0, 0.4, 0) to a point near k = (0.2, 0, 0.01). At their nearest, the two edges' k-points lie 0.21 Å⁻¹ apart. The least direct gap lies at Γ. Here k is in the reciprocal axes of the conventional cell."]}, "run_times": {"relaxation_and_ground_state": ["The learned potential PET-MAD, first guess at the structure, which DFT may not use (20 atoms): 12 s on 4 vCPUs (AMD EPYC).", "r²SCAN+rVV10 single point (20 atoms, 18 k-points, spin-polarised): 13 s on 16 vCPUs (AMD EPYC).", "r²SCAN+rVV10 single point (20 atoms, 12 k-points): 17 s on 4 vCPUs (AMD EPYC).", "r²SCAN+rVV10 relaxation, 2 runs (20 atoms): 20 s (75 k-points, 2 steps) and 23 s (18 k-points, 10 steps) on 16 vCPUs (AMD EPYC).", "r²SCAN+rVV10 single point with band energies, 4 runs (20 atoms, 18 k-points): from 7 s (bands at 17 k-points) to 18 s (bands at 27 k-points) on 16 vCPUs (AMD EPYC), summing to 53 s.", "r²SCAN+rVV10+SOC single point with band energies (20 atoms, 12 k-points, bands at 13 k-points): 26 s on 16 vCPUs (AMD EPYC).", "Together these used 38 vCPU-minutes."]}}